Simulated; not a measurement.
{"formula": "BiSb3Te6", "space_group": "R-3m", "property": "electric field gradients and quadrupole couplings", "method": {"name": "r²SCAN+rVV10", "program": "dft", "known_error": "In our tests on 74 crystals, 83 quadrupole couplings of various elements lay typically 10% from the measured ones, and within 25% four times in five, though small ones can be far off."}, "notes": ["The gradients are for atoms at rest. Vzz is the tensor's principal value of largest size. A coupling is the size of eQVzz/h, for the isotope's tabulated quadrupole moment Q (Stone, IAEA, INDC(NDS)-0833, 2021, and for Bi arXiv:2503.19488). A site's number counts its element's sites in the structure's order. The gradients are calculated with harder PAW data than usual, which can change the gradients at elements other than Bi by about a tenth.", "Spin–orbit coupling is left out, which can move the gradients at and beside Bi, Sb and Te. In our tests it moved some heavy elements' by next to nothing, and Bi's in Bi₂Se₃ by over half.", "The remaining notes are on the crystal's structure and ground state.", "The ground state's band edges weren't searched for again with spin–orbit coupling, so its gap with that may be too wide. The ground state's two gaps alone don't show whether spin–orbit coupling has inverted the bands.", "Without spin–orbit coupling, the gap in r²SCAN+rVV10 of a compound of Pb, Bi or Po can be far wider than the real one, as it is in PbTe and Bi₂Te₃.", "With spin–orbit coupling a gap in r²SCAN+rVV10 is usually too narrow, unless the bands are inverted, so it needn't be nearer the real one than the gap without."], "values": {"sites": {"Bi": {"Vzz_1e21_V_per_m2": 5.58, "asymmetry": 0.0, "Vzz_axis": "along c", "isotope": "209Bi", "quadrupole_coupling_size_MHz": 56.9, "highest_NQR_line_MHz": 9.49}, "Sb": {"Vzz_1e21_V_per_m2": 0.65, "asymmetry": 0.6, "isotope": "121Sb", "quadrupole_coupling_size_MHz": 8.51, "highest_NQR_line_MHz": 2.4}, "Te1": {"Vzz_1e21_V_per_m2": 12.0, "asymmetry": 0.0}, "Te2": {"Vzz_1e21_V_per_m2": -6.58, "asymmetry": 0.0}, "Te3": {"Vzz_1e21_V_per_m2": 11.6, "asymmetry": 0.4}, "Te4": {"Vzz_1e21_V_per_m2": -6.65, "asymmetry": 0.71}}}, "structure": {"cell": {"a": 8.628, "c": 31.106}, "sites": [["Bi", "6c", 0, 0, 0.3984], ["Sb", "18h", 0.1659, 0.8341, 0.9363], ["Te", "3a", 0, 0, 0], ["Te", "6c", 0, 0, 0.2162], ["Te", "9e", 0.5, 0, 0], ["Te", "18h", 0.1621, 0.8379, 0.1192]], "relaxed_in": "r²SCAN+rVV10", "starting_structure": "an ordered model of a disordered alloy, made by putting other elements into a structure from the Materials Project or the Crystallography Open Database and relaxing it with the learned potential PET-OMat"}, "ground_state": {"method": "r²SCAN+rVV10", "program": "dft", "energy_above_hull_meV_per_atom": 0, "magnetic_order": "none"}, "notes_on_the_results": {"notes": ["By Löwdin's projections, Bi's p orbital along the axis of Vzz holds 0.86 electrons, and the two across it 0.88 each on average. These counts move charge from anions to cations, so they compare only between sites with like neighbours, and to about 0.03 electron. In our tests an imbalance of under 0.2 electron followed the gradient poorly."]}, "run_times": {"this_property": ["r²SCAN+rVV10 single point with electric field gradients (20 atoms, 108 k-points, 800 eV cutoff): 37 s on 16 vCPUs (AMD EPYC).", "r²SCAN+rVV10 single point (20 atoms, 108 k-points): 22 s on 16 vCPUs (AMD EPYC).", "Together these used 16 vCPU-minutes."]}}